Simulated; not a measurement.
{"formula": "KTbCr2O8", "space_group": "P2_12_12_1", "property": "refractive index and optical absorption", "method": {"name": "r²SCAN by independent particles, moved to HSE06's gap, without excitons, local fields, phonons or spin–orbit coupling", "program": "our DFT code", "known_error": "We have no test with 4f electrons held in the core, and in our tests on 54 other crystals with direct gaps over 1.2 eV, it missed the refractive index measured below the gap by 3% on average."}, "notes": ["The 4f electrons of Tb are held in the core, so every transition from or to them is missing, and the real crystal can absorb light below these onsets.", "The chromate ion also absorbs light below this gap, by an excitation within the ion, so the gap is no edge of absorption. The onsets and the Abbe number are then too high, and the index too low.", "The onsets share the error of HSE06's gap. We have no test on chromates, and in our tests on 35 oxides of other early transition metals with wide gaps, HSE06 lay 1.0 eV above the measured edge of absorption on average.", "Coordinates of k are in the reciprocal axes of the conventional cell.", "The remaining notes are on the crystal's structure and ground state.", "Tb is calculated as trivalent, with its 4f electrons held in the core, so their moment and levels are left out. Its PAW file is pslibrary's, regenerated with an added f projector that was set by agreement with VASP.", "Tb's filled 4f level can really lie above the anions' bands, and narrow the gap greatly.", "The gap in r²SCAN is usually too narrow, unless a real 4f level lies inside it."], "values": {"refractive_index_at_long_wavelengths": 2.03, "electronic_permittivity": 4.13, "refractive_index_at_589_nm": 2.11, "refractive_index_at_589_nm_by_polarisation": {"along a": 2.13, "along b": 2.13, "along c": 2.09}, "birefringence_at_long_wavelengths": 0.037, "birefringence_at_589_nm": 0.04, "abbe_number": 17, "onset_of_direct_absorption_at_1_per_μm_eV": 4.16, "onset_above_band_gap_eV": 0.03, "onset_of_direct_absorption_at_10_per_μm_eV": 4.24, "direct_absorption_at_589_nm_per_μm": 0, "efficiency_of_an_ideal_solar_cell_0.5_μm_thick_by_direct_absorption_percent": 0.0}, "structure": {"cell": {"a": 5.663, "b": 9.164, "c": 13.611}, "sites": [["K", "4a", 0.211, 0.1014, 0.0963], ["Tb", "4a", 0.2208, 0.4559, 0.6422], ["Cr", "4a", 0.2272, 0.3183, 0.3823], ["Cr", "4a", 0.2315, 0.1519, 0.8412], ["O", "4a", 0, 0.1607, 0.9148], ["O", "4a", 0.025, 0.1938, 0.3975], ["O", "4a", 0.0106, 0.7552, 0.8896], ["O", "4a", 0.0313, 0.8825, 0.4073], ["O", "4a", 0.1645, 0.0134, 0.7713], ["O", "4a", 0.1896, 0.3915, 0.2734], ["O", "4a", 0.1972, 0.4446, 0.467], ["O", "4a", 0.2372, 0.6942, 0.2818]], "relaxed_in": "r²SCAN", "starting_structure": "a calculated one from the Materials Project"}, "ground_state": {"method": "r²SCAN", "program": "our DFT code", "energy_above_hull_meV_per_atom": 0, "magnetic_order_without_4f_moments": "none"}, "notes_on_the_results": {"notes": ["Every transition is moved up by 1.12 eV, which makes the least direct gap 4.14 eV, as in HSE06. That is also its band gap, to within 0.02 eV.", "The transition across r²SCAN's least direct gap, at a point near k = (0.08, 0.01, 0), is weak: its Kane energy 2|p|²/m is 0.02 eV, as a mean over polarisations (0.00 along a, 0.01 along b and 0.05 along c). That is summed over the 2 transitions within about 0.03 eV of the lowest. The first transition at that point whose mean Kane energy is 1 eV or more lies 0.41 eV higher.", "The polarisations' onsets lie close together: their spread, from where one reaches 1 per μm to where all do, is 0.01 eV.", "Up to 11 eV, the mean ε₂, smoothed by 0.1 eV, has peaks of 7.0 at 4.7 eV, 5.2 at 6.4 eV, 4.8 at 8.1 eV and 3.1 at 9.7 eV."]}, "run_times": {"this_property": ["Our DFT code, HSE06 single point with band energies (48 atoms, 8 k-points, bands at 6 k-points): 5.7 min on 32 vCPUs (AMD EPYC).", "Our DFT code, r²SCAN single point with independent-particle optics (48 atoms, 30 k-points, 400 bands, k·p interpolation between the k-points): 1.8 min on 16 vCPUs (AMD EPYC).", "Our DFT code, r²SCAN single point with independent-particle optics (48 atoms, 30 k-points, 1 k-point for the optics, 136 empty bands): 78 s on 16 vCPUs (AMD EPYC).", "Together these used 3.8 vCPU-hours."]}}